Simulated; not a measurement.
{"formula": "CsTl2IF2", "space_group": "P2_1/m", "property": "spin–orbit splittings at the band edges", "method": {"name": "r²SCAN with spin–orbit coupling", "program": "dft", "known_error": "In our tests on 11 semiconductors with no atom heavier than tellurium, r²SCAN's split-off energies were typically 5% under the measured ones (in Carrier and Wei, arXiv:cond-mat/0403409), while its gaps are usually too narrow, and its spin splittings have had only one test against measurement (Sakano et al., arXiv:1205.3005)."}, "notes": ["The bands, and so the gap, were made self-consistent with spin–orbit coupling, with no atom moved.", "The crystal has an inversion, which with time reversal keeps every level twofold, so no band's spins are split.", "Coordinates of k are in the reciprocal axes of the conventional cell.", "The remaining notes are on the crystal's structure and ground state.", "Without spin–orbit coupling, the gap in r²SCAN+rVV10 of a halide of Tl or Pb is typically about 10% too narrow.", "With spin–orbit coupling a gap in r²SCAN+rVV10 is usually too narrow, so it needn't be nearer the real one than the gap without."], "values": {"r²SCAN_gap_without_the_coupling_eV": 3.46, "r²SCAN_gap_with_the_coupling_eV": 3.16, "valence_top_at": "zone-boundary point k = (0.5, 0, −0.5)", "conduction_bottom_at": "near k = (0.21, 0.27, −0.44)", "valence_spin_splitting_meV": 0, "valence_spin_splitting_coefficient_α_eV_Å": 0, "conduction_spin_splitting_meV": 0, "conduction_spin_splitting_coefficient_α_eV_Å": 0}, "structure": {"cell": {"a": 7.294, "b": 6.602, "c": 7.65, "beta": 100.42}, "sites": [["Cs", "2e", 0.158, 0.25, 0.4616], ["Tl", "2e", 0.0948, 0.25, 0.9686], ["Tl", "2e", 0.6003, 0.25, 0.1743], ["I", "2e", 0.6633, 0.25, 0.7292], ["F", "4f", 0.1447, 0.5153, 0.7611]], "relaxed_in": "r²SCAN+rVV10", "starting_structure": "a calculated one from the Alexandria database"}, "ground_state": {"method": "r²SCAN+rVV10", "program": "dft", "energy_above_hull_meV_per_atom": 16, "magnetic_order": "none"}, "notes_on_the_results": {"notes": ["Without the coupling, neither edge is a threefold level that lies clear of the other bands, so no split-off energy is given."]}, "run_times": {"this_property": ["r²SCAN single point, 2 runs (12 atoms): 13 s (24 k-points) and 33 s (120 k-points) on 4 vCPUs (Intel Xeon).", "r²SCAN single point with band energies, 3 runs (12 atoms, 24 k-points): from 6 s (bands at 54 k-points) to 8 s (bands at 74 k-points) on 16 vCPUs (AMD EPYC), summing to 21 s.", "r²SCAN+SOC single point with band energies (12 atoms, 24 k-points, with a search for the band edges over many further k-points): 13 s on 16 vCPUs (AMD EPYC).", "Together these used 12 vCPU-minutes."]}}